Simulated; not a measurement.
{"formula": "La8SnGe5", "space_group": "I-4", "property": "relaxed structure and formation energy", "method": {"name": "r²SCAN", "program": "dft", "known_error": "On alloys and other crystals with few anions or none in our tests, it missed measured formation enthalpies by 0.05 eV per atom and volumes by 1.5% on average. Its competing phases and elements may have used any of our builds. Put on one zero, their energies agreed within 0.13 meV per atom in nine of ten, but about one magnetic run in fifty ended in another state."}, "notes": ["A learned potential took the relaxation's first steps, and DFT finished it. No distortion of lower symmetry was looked for, except any that an order of spins or orbitals brings, so the crystal may be unstable against one.", "The values with spin–orbit coupling rest on a further run, with no atom moved. All the others leave it out.", "The hull is built from a list of measured and predicted phases of these elements, in the same method. Most of those were relaxed by a learned potential and then loosely by DFT, which in a few left the potential's cell as it was.", "A label such as La1 counts that element's sites, in the structure's order.", "The formation energy is relative to double hcp La, grey Sn and diamond Ge.", "Our list of phases has no other structure of this formula, so none was compared.", "r²SCAN puts grey tin, the reference for Sn, about 0.1 eV per atom too far below white tin, the metal (against the real difference in Mehl et al., arXiv:2010.07168). So a metal's formation energy can be about 0.1 eV too high for each Sn atom, as our fit to measured intermetallics also finds, with a wide scatter. That changes its energy above the hull only where elemental Sn is a competing phase."], "caution": "Some of these results are doubtful; see the notes after them.", "values": {"formation_energy_eV_per_atom": -0.957, "energy_above_hull_meV_per_atom": 10, "cohesive_energy_eV_per_atom": 4.82, "band_gap_eV": 0.0, "states_at_fermi_level_per_eV_per_atom": 0.03, "unenhanced_sommerfeld_coefficient_mJ_per_K2_per_mol_of_atoms": 0.06, "density_g_per_cm3": 6.22, "volume_Å3_per_atom": 30.39, "magnetic_order": "none", "formation_energy_with_spin_orbit_eV_per_atom": -0.959, "band_gap_with_spin_orbit_eV": 0.0, "states_at_fermi_level_with_spin_orbit_per_eV_per_atom": 0.01, "dimensions_of_bonding": 3, "is_polar": false, "nearest_neighbours_Å": {"La–Ge": 3.08, "La–Sn": 3.19}, "neighbours": {"La1": "5 Ge (3 at 3.08 to 3.10 and 2 at 3.48 to 3.49 Å), 1 Sn at 3.50 Å and 4 La at 3.69 to 4.03 Å", "La2": "5 Ge at 3.09 to 3.48 Å, 1 Sn at 3.19 Å and 4 La at 3.57 to 4.03 Å", "Sn": "8 La (4 at 3.19 and 4 at 3.50 Å)", "Ge1": "8 La (4 at 3.09 and 4 at 3.45 Å)", "Ge2": "8 La at 3.08 to 3.49 Å"}, "lowest_mixture_of_other_formulas": [{"formula": "La4Ge3", "space_group": "I-43d", "share_of_atoms": 0.833, "formation_energy_eV_per_atom": -0.974, "structure_is_by_analogy": true}, {"formula": "La4Sn3", "space_group": "I-43d", "share_of_atoms": 0.167, "formation_energy_eV_per_atom": -0.931, "structure_is_by_analogy": true}], "energy_above_that_mixture_meV_per_atom": 10}, "structure": {"cell": {"a": 9.48, "c": 9.468}, "sites": [["La", "8g", 0.0648, 0.1869, 0.3121], ["La", "8g", 0.0676, 0.3241, 0.9382], ["Sn", "2a", 0, 0, 0], ["Ge", "2c", 0, 0.5, 0.25], ["Ge", "8g", 0.1252, 0.2505, 0.6258]], "relaxed_in": "r²SCAN", "before_relaxation": {"source": "a calculated one from the Alexandria database", "space_group": "I-4", "cell": {"a": 9.459, "c": 9.448}, "sites": [["La", "8g", 0.0665, 0.1858, 0.3114], ["La", "8g", 0.0685, 0.3258, 0.9394], ["Sn", "2a", 0, 0, 0], ["Ge", "2c", 0, 0.5, 0.25], ["Ge", "8g", 0.1256, 0.2503, 0.6262]]}}, "notes_on_the_results": {"notes": ["The states at the Fermi level are averaged over about 0.1 eV. Its bands overlap so little that this average may be what gives it most of them, so they and the Sommerfeld coefficient are only rough.", "The relaxed crystal is itself among the listed phases, one from Alexandria.", "No lower state came from starting with parallel spins.", "It has no gap, as the valence and conduction bands overlap, by at least 0.19 eV.", "With spin–orbit coupling it has no gap, as the valence and conduction bands overlap by at least 0.09 eV. Without it there is none, as they overlap by at least 0.19 eV. The two overlaps come from different k-points, so a change in them needn't all be the coupling's.", "Its bands, in r²SCAN, touch or overlap only slightly, and that functional can close a real gap."]}, "run_times": {"relaxation_and_ground_state": ["The learned potential PET-MAD, first guess at the structure, which DFT may not use (14 atoms): 11 s on 4 vCPUs (AMD EPYC).", "r²SCAN single point, 4 runs (14 atoms): from 19 s (72 k-points, light settings) to 36 s (72 k-points, spin-polarised, light settings) on 4 vCPUs (AMD EPYC), summing to 1.9 min.", "r²SCAN single point (14 atoms, 6×6×6 k-mesh): 23 s on 16 vCPUs (AMD EPYC).", "r²SCAN relaxation (14 atoms, 96 k-points, 5 steps): 22 s on 16 vCPUs (AMD EPYC).", "r²SCAN single point with band energies, 2 runs (14 atoms, 108 k-points): 18 s (bands at 19 k-points) and 40 s (bands at 89 k-points) on 16 vCPUs (AMD EPYC).", "r²SCAN single point with band energies (14 atoms, 108 k-points, bands at 10 k-points): 42 s on 4 vCPUs (AMD EPYC).", "r²SCAN single point with density of states (14 atoms, 45 k-points, 360-point k-mesh for the density of states): 22 s on 16 vCPUs (AMD EPYC).", "r²SCAN+SOC single point with density of states (14 atoms, 45 k-points, 360-point k-mesh for the density of states): 3.3 min on 16 vCPUs (AMD EPYC).", "r²SCAN+SOC single point with band energies (14 atoms, 45 k-points, bands at 11 k-points): 32 s on 16 vCPUs (AMD EPYC).", "Together these used 1.8 vCPU-hours."]}}